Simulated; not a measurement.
{"formula": "KCu2NbSe4", "space_group": "Ama2", "property": "point defect", "of": {"defect": "Fe on Nb's site"}, "method": {"name": "r²SCAN+rVV10 supercell at one k-point, searched from several starting structures in PBEsol, corrected for its size, and set against HSE06's band edges", "program": "VASP 6.6.1, with our DFT code for the band edges and the permittivity, and pydefect 0.10.1 for the correction", "known_error": "Twenty-nine levels of Ti to Cu, nearly all in tetrahedral semiconductors, were 0.2 eV from measured ones on average, but both in gaps of over 3.5 eV were 0.8 too high; formation energies were 0.5 eV off for Schottky and Frenkel pairs, nearly all in halides, and a like calculation of neutral oxygen vacancies was 0.8 eV off."}, "notes": ["Charges from +1 to −4 were calculated, in a supercell of 48 atoms whose images lie 9.5 Å apart. There, at one mean-value k-point, away from Γ, VASP relaxed 28 defect structures with PBEsol, and then, with r²SCAN+rVV10, the best at each charge that the defect held. A relaxation stops, often at its first step in the second functional, once it is predicted to gain under 4 meV more in the first or 8 meV in the second, and that gain is counted. One that runs out of steps may have up to 50 meV left. The size correction (after Kumagai and Oba) uses a static permittivity of 8.4 to 14.1 by axis.", "Where Fe has a partly filled d or f shell, its levels are less sure, since r²SCAN misplaces such a shell.", "The remaining notes are on the crystal's structure and ground state.", "r²SCAN+rVV10 puts Cu's and Ag's filled d levels too high, so such a compound's gap is typically 0.6 to 1.1 eV too narrow, and can close."], "caution": "Some of these results are doubtful; see the notes after them.", "structure": {"cell": {"a": 7.62, "b": 18.814, "c": 5.639}, "sites": [["K", "4b", 0.25, 0.1822, 0], ["Cu", "4a", 0, 0, 0.2634], ["Cu", "4b", 0.25, 0.3929, 0.2453], ["Nb", "4b", 0.25, 0.3895, 0.7454], ["Se", "4b", 0.25, 0.2868, 0.4904], ["Se", "4b", 0.25, 0.4972, 0.4972], ["Se", "8c", 0.0089, 0.1076, 0.4964]], "relaxed_in": "r²SCAN+rVV10", "starting_structure": "a measured one from the Crystallography Open Database"}, "values": {"host_band_gap_eV": 2.21, "stable_charges": [1, 0, -1, -2], "transition_levels": [{"charges": "+1/0", "above_valence_band_eV": 0.34, "below_conduction_band_eV": 1.87}, {"charges": "0/-1", "above_valence_band_eV": 0.9, "below_conduction_band_eV": 1.31}, {"charges": "-1/-2", "above_valence_band_eV": 1.43, "below_conduction_band_eV": 0.79}], "formation_energy_with_fermi_level_at_valence_band_top_eV": {"+1": 0.21, "0": 0.56, "-1": 1.46, "-2": 2.88}, "formation_energy_with_fermi_level_in_mid_gap_eV": 0.35, "growth_for_these_energies": {"favours_the_defect": "most", "chemical_potentials_from_elements_at_0_K_eV": {"Fe": -1.11, "Nb": -3.4}, "in_equilibrium_with": ["solid Cu₃NbSe₄ from the Materials Project", "solid CuSe₂ from the Materials Project", "solid KCu₂Se₂ from the Materials Project", "solid KFeSe₂ from the Materials Project"]}, "unpaired_electrons": {"+1": 2, "0": 3, "-1": 4, "-2": 5}, "capture_of_a_carrier": {"charge_before": 0, "captures": "electron", "zero_phonon_line_eV": 1.31, "relaxation_energy_eV": 0.23, "mean_phonon_energy_meV": 21, "huang_rhys_factor": 11.0, "classical_barrier_to_nonradiative_capture_eV": 1.29, "emission_peak_if_radiative_eV": 1.09, "emission_width_at_300_K_eV": 0.26}}, "ground_state": {"method": "r²SCAN+rVV10", "program": "our DFT code", "energy_above_hull_meV_per_atom": 0, "magnetic_order": "none"}, "notes_on_the_results": {"notes": ["Aligned by the mean electrostatic potential, HSE06's valence-band top lies 0.42 eV below r²SCAN+rVV10's, and its conduction-band bottom 0.21 eV above r²SCAN+rVV10's, whose gap is 1.59 eV with the supercell's settings. Unless it is said below, a deep level stays put while those edges move, so its depth changes by that edge's shift.", "At a charge of −2, with five unpaired electrons and 78% of the atoms' spin on one Fe, it has 4 Se at 2.39 to 2.48 Å and 4 Cu at 2.71 to 2.79 Å, where Nb had 4 Se at 2.41 to 2.46 Å and 4 Cu at 2.82 Å. At a charge of −1, with four unpaired electrons and 85% of the atoms' spin on one Fe, it has 4 Se at 2.36 to 2.44 Å and 4 Cu at 2.71 to 2.80 Å, where Nb had 4 Se at 2.41 to 2.46 Å and 4 Cu at 2.82 Å. At a charge of 0, with three unpaired electrons and 89% of the atoms' spin on one Fe, it has 4 Se at 2.29 to 2.39 Å and 4 Cu at 2.70 to 2.80 Å, where Nb had 4 Se at 2.41 to 2.46 Å and 4 Cu at 2.82 Å. At a charge of +1, with two unpaired electrons and 80% of the atoms' spin on one Fe, it has 4 Se at 2.26 to 2.32 Å and 4 Cu at 2.76 Å, where Nb had 4 Se at 2.41 to 2.46 Å and 4 Cu at 2.82 Å.", "At a charge of 0 the defect can capture an electron from the conduction-band bottom, which frees 1.31 eV. The atoms then move, by 2.7 amu^½ Å in mass-weighted distance, and give 0.23 eV to phonons, so the emission peaks at 1.09 eV. Of that relaxation, 0.10 eV is the correction for the cell's size, mostly for the ions' polarisation beyond it. The motion and its forces are only those within the cell. By the forces that set off that motion, the phonons' mean energy is 21 meV, and so the Huang–Rhys factor is 11. That makes the band 0.16 eV wide at half its height in the cold, and 0.26 eV at 300 K. The two states' parabolas cross 1.3 eV up, which is the classical barrier to capture without light. Any error in HSE06's gap passes into these energies. Stiff modes rule the phonons' mean energy, so the Huang–Rhys factor is a lower bound. This isn't the light of a transition within Fe's own d or f shells, which wasn't calculated. In our tests in GaN, this method's emission peaks were 0.15 to 0.9 eV too low.", "With the Fermi level less than 0.77 eV below the conduction-band bottom its energy is below zero, so it would form until it had pushed the Fermi level back.", "The level (+1/0) lies inside r²SCAN's own valence band, and would leave the gap if it moved with that edge to HSE06's. Only the nearest neighbours are listed, so longer bonds may be left out."]}, "run_times": {"this_property": ["Our DFT code, r²SCAN single point, 2 runs (16 atoms): 21 s (24 k-points) and 43 s (120 k-points) on 4 vCPUs (AMD EPYC).", "Our DFT code, r²SCAN single point with band energies (16 atoms, 24 k-points, bands at 50 k-points): 20 s on 16 vCPUs (AMD EPYC).", "Our DFT code, r²SCAN single point with band energies (16 atoms, 24 k-points, bands at 18 k-points): 38 s on 4 vCPUs (AMD EPYC).", "Our DFT code, HSE06 single point with band energies (16 atoms, 36 k-points, bands at 3 k-points): 4.2 min on 16 vCPUs (AMD EPYC).", "Our DFT code, r²SCAN single point with band energies (16 atoms, 48 k-points, bands at 4 k-points): 33 s on 4 vCPUs (Intel Xeon).", "Our DFT code, r²SCAN DFPT Γ-point phonons, permittivity and Born charges with their ground state (16 atoms, 48 k-points, further k-points of its own for the field's response): 1.9 min on 16 vCPUs (AMD EPYC).", "Our DFT code, r²SCAN DFPT Γ-point phonons with their ground state (16 atoms, 162 k-points): 2.4 min on 16 vCPUs (AMD EPYC).", "pydefect, finite-size charge corrections, 31 runs: 2 to 4 s each on 4 vCPUs (AMD EPYC), summing to 94 s.", "Its runs, timed or not, include those on the perfect crystal, and any on an element, but not those behind its hull of competing phases."]}}